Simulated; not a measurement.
{"formula": "C8H20Cl3NPd", "space_group": "C2/m", "property": "orbital make-up of the electronic states", "method": {"name": "r²SCAN+rVV10, with Löwdin's projections of the states", "program": "our DFT code", "known_error": "In our tests on 61 crystals, our DFT code and VASP agreed within 0.05 eV on a centre and 1 point on a share nine times in ten, but another choice of orbitals often changes a share by 10 to 60% of itself, and typically moves a centre by 0.1 eV, or by 0.3 for an early metal's d and 0.7 for a metal's p."}, "notes": ["Our DFT code projects the states on free atoms' orbitals, made orthogonal by Löwdin's method, and our own script averages over energy, so counts and shares are approximate.", "A shell's centre is the mean energy of the middle 80% of its filled states, over all its element's atoms, and its marks are the means around their 10% and 90% points. Its count includes its share of the bonds, so a formally empty shell has one too.", "Energies are from the valence-band top, and states are counted down to −12 eV. A shell may have gaps between its marks, so its centre is a mean and needn't be a level. Weight in a distant band can pull a mark far out, and the centre too.", "The shares of the highest filled and the lowest empty state are means over any states that are degenerate with them. Those within 0.3 eV can differ, since a flatter band nearby can outweigh that state.", "The rest of the states lies in shells that aren't named, such as most elements' outer s, or in no orbital, as between the atoms. Most metals' empty p shells aren't projected on, so their neighbours' counts and shares take in part of that weight."], "caution": "Some of these results are doubtful; see the notes after them.", "values": {"filled_shells": {"N 2p": {"electrons_per_atom": 2.8, "centre_eV": -6.47, "lower_mark_eV": -10.6, "upper_mark_eV": -3.2}, "H 1s": {"electrons_per_atom": 0.7, "centre_eV": -5.0, "lower_mark_eV": -9.6, "upper_mark_eV": -3.0}, "Pd 4d": {"electrons_per_atom": 8.8, "centre_eV": -1.52, "lower_mark_eV": -4.4, "upper_mark_eV": -0.1}, "C 2p": {"electrons_per_atom": 3.1, "centre_eV": -4.83, "lower_mark_eV": -7.9, "upper_mark_eV": -3.1}, "Cl 3p": {"electrons_per_atom": 5.5, "centre_eV": -2.23, "lower_mark_eV": -4.7, "upper_mark_eV": -0.3}}, "shares_within_0.3_eV_of_the_valence_band_top_percent": {"Pd 4d": 56, "Cl 3p": 41, "C 2p": 1, "the rest": 2}, "shares_within_0.3_eV_of_the_conduction_band_bottom_percent": {"Cl 3p": 49, "Pd 4d": 45, "the rest": 6}, "shares_of_the_highest_filled_state_percent": {"Pd 4d": 56, "Cl 3p": 42, "C 2p": 1, "the rest": 1}, "shares_of_the_lowest_empty_state_percent": {"Pd 4d": 47, "Cl 3p": 44, "H 1s": 1, "the rest": 7}}, "structure": {"cell": {"a": 14.985, "b": 12.067, "c": 8.554, "beta": 121.55}, "sites": [["N", "4i", 0.247, 0, 0.3004], ["H", "4i", 0.1312, 0, 0.8302], ["H", "4i", 0.1993, 0, 0.6552], ["H", "8j", 0.1148, 0.0731, 0.0774], ["H", "8j", 0.1277, 0.4048, 0.5006], ["H", "8j", 0.1367, 0.0727, 0.3483], ["H", "8j", 0.1367, 0.4119, 0.7135], ["H", "8j", 0.1759, 0.2256, 0.6454], ["H", "8j", 0.1974, 0.4268, 0.3375], ["H", "8j", 0.217, 0.2226, 0.1484], ["H", "8j", 0.2117, 0.2245, 0.3496], ["H", "8j", 0.2532, 0.4264, 0.0199], ["Pd", "4g", 0, 0.3587, 0], ["C", "4i", 0.1626, 0, 0.0988], ["C", "4i", 0.1874, 0, 0.3992], ["C", "4i", 0.2012, 0, 0.9676], ["C", "4i", 0.2532, 0, 0.6059], ["C", "8j", 0.182, 0.3997, 0.6484], ["C", "8j", 0.2369, 0.289, 0.7032], ["Cl", "4i", 0.4781, 0, 0.1626], ["Cl", "8j", 0.0158, 0.2306, 0.8181]], "relaxed_in": "r²SCAN+rVV10", "starting_structure": "a measured one from the Crystallography Open Database"}, "ground_state": {"method": "r²SCAN+rVV10", "program": "our DFT code", "energy_above_hull_meV_per_atom": 72, "magnetic_order": "none"}, "notes_on_the_results": {"notes": ["What a shell has below the lowest energy that is counted, as in the 2s bands of N, O and F, is left out, so its count can be short. That limit may run through a band here, so the marks and centres of N 2p may depend on it.", "The remaining notes are on the crystal's structure and ground state.", "Its volume ends 5% smaller than in the measured structure from which it began. The calculation leaves out thermal and zero-point expansion.", "In our tests on crystals of molecules, so narrow a gap in r²SCAN+rVV10 was typically 25 to 40% narrower than HSE06's."]}, "run_times": {"this_property": ["Our DFT code, r²SCAN+rVV10 single point with density of states (66 atoms, 36 k-points, 392-point k-mesh for the density of states): 2.8 min on 16 vCPUs (Intel Xeon)."]}}